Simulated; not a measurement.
{"formula": "K2CuBr3", "space_group": "Pnma", "property": "spin–orbit splittings at the band edges", "method": {"name": "r²SCAN with spin–orbit coupling", "program": "dft", "known_error": "In our tests on 11 semiconductors with no atom heavier than tellurium, r²SCAN's split-off energies were typically 5% under the measured ones (in Carrier and Wei, arXiv:cond-mat/0403409), while its gaps are usually too narrow, and its spin splittings have had only one test against measurement (Sakano et al., arXiv:1205.3005)."}, "notes": ["The bands, and so the gap, were made self-consistent with spin–orbit coupling, with no atom moved.", "The crystal has an inversion, which with time reversal keeps every level twofold, so no band's spins are split.", "The remaining notes are on the crystal's structure and ground state.", "r²SCAN binds monovalent Cu in halides too weakly against divalent Cu and the metal, by 0.3 to 0.5 eV for each Cu atom in our tests against measurement. So it makes the real CuCl, CuBr and CuI unstable, and halides with less Cu too stable.", "r²SCAN+rVV10 puts Cu's and Ag's filled d levels too high, so such a compound's gap is typically 1 to 2 eV too narrow, and can close."], "values": {"r²SCAN_gap_without_the_coupling_eV": 2.5, "r²SCAN_gap_with_the_coupling_eV": 2.47, "valence_top_at": "Γ", "conduction_bottom_at": "Γ", "valence_spin_splitting_meV": 0, "valence_spin_splitting_coefficient_α_eV_Å": 0, "conduction_spin_splitting_meV": 0, "conduction_spin_splitting_coefficient_α_eV_Å": 0}, "structure": {"cell": {"a": 12.457, "b": 4.255, "c": 13.088}, "sites": [["K", "4c", 0.0142, 0.25, 0.1773], ["K", "4c", 0.1772, 0.25, 0.5163], ["Cu", "4c", 0.2554, 0.25, 0.8036], ["Br", "4c", 0.131, 0.25, 0.948], ["Br", "4c", 0.2774, 0.25, 0.2093], ["Br", "4c", 0.4421, 0.25, 0.8624]], "relaxed_in": "r²SCAN+rVV10", "starting_structure": "a calculated one from the Materials Project"}, "ground_state": {"method": "r²SCAN+rVV10", "program": "dft", "energy_above_hull_meV_per_atom": 3, "magnetic_order": "none"}, "notes_on_the_results": {"notes": ["Without the coupling, neither edge is a threefold level that lies clear of the other bands, so no split-off energy is given."]}, "run_times": {"this_property": ["r²SCAN single point (24 atoms, 12 k-points): 18 s on 4 vCPUs (AMD EPYC).", "r²SCAN single point (24 atoms, 81 k-points): 14 s on 16 vCPUs (AMD EPYC).", "r²SCAN single point with band energies (24 atoms, 12 k-points, bands at 54 k-points): 20 s on 16 vCPUs (AMD EPYC).", "r²SCAN single point with band energies (24 atoms, 12 k-points, bands at 4 k-points): 23 s on 4 vCPUs (AMD EPYC).", "r²SCAN+SOC single point with band energies (24 atoms, 12 k-points, with a search for the band edges over many further k-points): 39 s on 16 vCPUs (AMD EPYC).", "Together these used 22 vCPU-minutes."]}}